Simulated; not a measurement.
{"formula": "C8H12CuN2O8S2", "space_group": "P2_1/c", "property": "band gap", "method": {"name": "HSE06, without phonons or spin–orbit coupling", "program": "dft", "known_error": "In our tests on nine magnetic oxides of copper, HSE06's gap was always wider than the measured one, by 1.4 eV on average."}, "notes": ["The least direct gap is taken within one spin.", "Excitations within a partly filled d shell can absorb light far below this gap.", "Coordinates of k are in the reciprocal axes of the conventional cell.", "The remaining notes are on the crystal's structure and ground state.", "r²SCAN binds monovalent Cu in oxides too weakly against divalent Cu and the metal, by about 0.1 eV for each Cu atom in our test against measurement. So it makes Cu₂O unstable against CuO and Cu, though the real one is stable.", "r²SCAN+rVV10 can choose the wrong magnetic order, or give one to a crystal that really has none."], "caution": "The crystal's structure or ground state is in some doubt; see the notes after the results.", "structure": {"cell": {"a": 9.788, "b": 7.46, "c": 8.846, "beta": 95.8}, "sites": [["N", "4e", 0.1373, 0.1911, 0.012], ["H", "4e", 0.1793, 0.5845, 0.8433], ["H", "4e", 0.2642, 0.6183, 0.3307], ["H", "4e", 0.317, 0.1192, 0.1518], ["H", "4e", 0.3937, 0.7313, 0.2982], ["H", "4e", 0.4136, 0.6462, 0.5678], ["H", "4e", 0.471, 0.04, 0.8365], ["Cu", "2a", 0, 0, 0], ["C", "4e", 0.0476, 0.6862, 0.1589], ["C", "4e", 0.0937, 0.1697, 0.4176], ["C", "4e", 0.1879, 0.0361, 0.4107], ["C", "4e", 0.2619, 0.2156, 0.077], ["O", "4e", 0.0938, 0.5752, 0.2562], ["O", "4e", 0.1152, 0.6792, 0.6161], ["O", "4e", 0.3607, 0.6421, 0.3684], ["O", "4e", 0.454, 0.6256, 0.6723], ["S", "4e", 0.3325, 0.0869, 0.5258]], "relaxed_in": "r²SCAN+rVV10", "starting_structure": "a measured one from the Crystallography Open Database"}, "values": {"band_gap_eV": 4.23, "gap_type": "between opposite spins", "valence_top_at": "zone-boundary point k = (0.5, 0, 0)", "conduction_bottom_at": "zone-boundary point k = (0.5, 0.5, 0)", "least_direct_gap_eV": 4.4, "least_direct_gap_at": "Γ", "sizes_of_the_largest_moments_within_atomic_spheres_μB": {"Cu": 0.75}}, "ground_state": {"method": "r²SCAN+rVV10", "program": "dft", "energy_above_hull_meV_per_atom": 172, "band_gap_eV": 1.86, "magnetic_order": "ferromagnetic", "kind_of_order_is_decided_in_this_method": false}, "notes_on_the_results": {"notes": ["The valence top is in the majority spin, and the conduction bottom in the other.", "The remaining notes are on the crystal's structure and ground state.", "Its volume ends 7% smaller than in the measured structure from which it began. The calculation leaves out thermal and zero-point expansion.", "The magnetic order is undecided, since the lowest states are too close to rank with confidence."]}, "run_times": {"this_property": ["HSE06 single point with band energies (66 atoms, 12 k-points, bands at 7 k-points, spin-polarised): 67 s on 16 vCPUs (AMD EPYC)."]}}